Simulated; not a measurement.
{"formula": "CuAs2O4", "space_group": "P4_2/mbc", "property": "the elastic constants, and the bulk, shear and Young's moduli", "method": {"name": "small strains, starting from the crystal as relaxed in PBE", "program": "our DFT code", "run_in": "PBE", "as_run": ["Our DFT code strained the relaxed crystal, in PBE."], "by_quantity": ["bulk modulus: PBE, Hill's mean"], "in_general": "The cell is strained slightly along each independent direction, its atoms are relaxed, and the elastic constants are read from the stresses, in the ground state's own method and magnetic order. The moduli are Hill's means for a dense polycrystal at 0 K. They say how a perfect crystal gives at first, and nothing of when it yields or breaks. Our DFT code, VASP or ABINIT gives the forces and stresses, and our own scripts fit the constants to them. Outside our DFT code they also relax the atoms, and they correct VASP's stress for its cutoff.", "caveats": ["The moduli of chains, molecules or separate atoms can depend strongly on how dispersion forces are treated. In our tests on seven such crystals, rVV10 multiplied r²SCAN's bulk modulus by 1.0 to 2.1, most in a noble gas and least in those with hydrogen bonds."]}, "notes": ["Our DFT code strained the relaxed crystal, in PBE.", "The moduli of chains, molecules or separate atoms can depend strongly on how dispersion forces are treated. In our tests on seven such crystals, rVV10 multiplied r²SCAN's bulk modulus by 1.0 to 2.1, most in a noble gas and least in those with hydrogen bonds."], "caution": "Some of these results are doubtful; see the notes after them.", "structure": {"cell": {"a": 9.164, "c": 5.645}, "sites": [["Cu", "4d", 0, 0.5, 0.25], ["As", "8h", 0.1537, 0.2156, 0], ["O", "8g", 0.2168, 0.7168, 0.25], ["O", "8h", 0.1131, 0.4081, 0]], "relaxed_in": "PBE", "starting_structure": "a measured one from the Crystallography Open Database"}, "values": {"bulk_modulus_in_GPa": 15, "shear_modulus_in_GPa": 9, "Young's_modulus_in_GPa": 22}, "notes_on_the_results": {"notes": ["Elastic constants in GPa (atoms relaxed under strains of about 1%, x along a and y in the plane of a and b, averaged over magnetic domains): C₁₁ = 10.7, C₁₂ = 7.3, C₁₃ = 5.7, C₃₃ = 124, C₄₄ = 6.0, C₆₆ = 8.9.", "A polycrystal, by Hill's mean: bulk modulus 14.6 GPa, shear modulus 8.6 GPa, Young's modulus 21.5 GPa, Poisson's ratio 0.25. The crystal is so anisotropic that the mean is only a rough guide, since Reuss's and Voigt's bounds put the bulk modulus between 8.9 and 20.3 GPa and the shear modulus between 4.6 and 12.6 GPa."]}, "run_times": {"this_calculation": ["Our DFT code, PBE relaxation in a fixed cell for the elastic constants, 7 runs (56 atoms, 72 k-points, spin-polarised): from 76 s (1 step) to 4.3 min (8 steps) on 16 vCPUs, summing to 19 min.", "Our DFT code, PBE single point for the elastic constants (56 atoms, 72 k-points, spin-polarised): 40 s on 16 vCPUs (Intel Xeon).", "Together these used 5.1 vCPU-hours."]}}